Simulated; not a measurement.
{"formula": "Mg2Rh3Ge", "space_group": "Cmmm", "property": "Bader charges", "method": {"name": "r²SCAN, with Bader's analysis of the density", "program": "our DFT code", "known_error": "In our tests on over 100 crystals, our DFT code's and VASP's mean charges of an element differed by 0.01 e in the median, and by about 0.3 e at most, in perchlorates, where our DFT code's match a calculation with all the electrons."}, "notes": ["Sites are numbered by element in the order of the structure's list, and are given only where an element's atoms differ by 0.05 e or more.", "A Bader charge is not an oxidation state: in a salt it's usually smaller, and in an alloy it also counts how the atoms share the space.", "Our own script averages the atoms' charges, and gives any maximum of the density on a bond between two like atoms of a non-metal or metalloid to those atoms.", "Electrons between the atoms, as in an electride, count as an atom's unless the density has a maximum there."], "values": {"mean_charges_e": {"Mg": 1.6, "Rh": -1.18, "Ge": 0.34}, "charges_of_unlike_sites_e": {"Rh1": -1.34, "Rh2": -1.1}, "mean_basin_volumes_Å3": {"Mg": 5.0, "Rh": 20.8, "Ge": 12.9}}, "structure": {"cell": {"a": 4.303, "b": 12.934, "c": 6.134}, "sites": [["Mg", "2a", 0, 0, 0], ["Mg", "2d", 0, 0, 0.5], ["Mg", "4i", 0, 0.3332, 0], ["Rh", "4l", 0, 0.5, 0.2583], ["Rh", "8n", 0, 0.1725, 0.2689], ["Ge", "4j", 0, 0.342, 0.5]], "relaxed_in": "r²SCAN", "starting_structure": "a calculated one from the Alexandria database"}, "ground_state": {"method": "r²SCAN", "program": "our DFT code", "energy_above_hull_meV_per_atom": 8, "magnetic_order": "none"}, "notes_on_the_results": {"notes": ["The remaining notes are on the crystal's structure and ground state.", "The crystal lies 8 meV per atom above another structure of this formula, one from OQMD in space group P-3m1."]}, "run_times": {"this_property": ["Our DFT code, r²SCAN single point with Bader charges (12 atoms, 540 k-points): 11 s on 16 vCPUs (AMD EPYC)."]}}